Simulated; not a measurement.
{"material": "La on diamond(001)", "family": "contacts to diamond", "design": {"semiconductor": "diamond", "face": "(001)", "contact": "La", "termination": null}, "name": "La on diamond(001)", "semiconductor": "diamond", "semiconductor_face": "(001)", "contact": "La", "contact_structure": "fcc", "contact_space_group": "Fm-3m", "spin": "none, so any magnetic order is left out", "terminating_element": null, "segregated_element": null, "method": "Periodic cells of alternating semiconductor and contact, each with two interfaces and its own orientation of the contact, which takes the strain. The learned potential PET-MAD chose each cell's endings and arrangement. Our DFT code then relaxed all but the semiconductor's middle in r²SCAN (PAW, 480 eV). A barrier joins r²SCAN's Fermi level to the bulk's HSE06 band edges through the electrostatic potential in that middle, with spin–orbit coupling in the valence edge. It and the interface energy are means of the cell's two interfaces. The interface energy is against the bulk semiconductor and the strained contact, whose strain energy is the learned potential's, at the chemical potentials given, which are in the middle of any range that is left free, and against the pure element for any added atoms. That with no reservoir has each cell at the potentials that favour it least, of those that the two crystals allow. A relaxation has settled once its forces are under 0.12 eV/Å and the next step promises under 0.03 eV, or once they are under 0.35 eV/Å and two steps have gained under 0.03 eV.", "check_against_measurements": {"summary": "This method failed its comparison with measurements on such contacts. Against published hole barriers of 38 contacts on bare or terminated diamond, it was 0.62 eV off (root mean square), and 0.31 eV too high on average. The difference between two contacts or terminations was 0.66 eV off, which ties with the 0.67 eV of predicting none. Compounds and interface energies are unchecked. That comparison came before terminated faces were made to keep their order, and a rerun of most of those cases was no better. The calculated gap is 5.30 eV, against a measured 5.47 (as quoted by Baumann and Nemanich, Journal of Applied Physics 83, 2072, 1998). So these values are this method's, and aren't known to be a real contact's.", "properties": {}}, "notes": ["with one cell, the barrier is that of the arrangement found, and another search could give a different one", "every interface is clean and at 0 K; the search lets the outer 3 to 4 Å of each crystal mix, which for a reactive metal can take up most or all of the contact, as that may be only 11 Å thick", "the search is short and can miss the lowest arrangement, and the barriers have no image lowering or band bending", "the k-mesh is shifted to leave out the zone's centre, so states at a band's very edge aren't sampled; a negative barrier means that the Fermi level lies in the band, and its size is rough", "VASP supplied the band edges' small steps from the k-mesh to the true extrema, and the spin–orbit shift"], "electron_barrier_eV": 4.37, "hole_barrier_eV": 0.93, "hse06_band_gap_eV": 5.3, "interface_energy_J_per_m2": 2.03, "interface_energy_with_no_reservoir_J_per_m2": 2.03, "values_are": "means over the cells", "cells_without_a_result": 0, "barrier_standard_error_eV": 0.14, "barrier_standard_error_is": "from the 0.14 eV by which such a contact's cells usually scatter", "chemical_potentials_against_the_elements_eV": {"C": 0.0, "La": 0.0}, "cells": [{"contact_face": "(100)", "contact_strains_percent": [-4.7, -4.7], "area_angstrom2": 25.4, "formula": "C88La10", "electron_barrier_eV": 4.37, "hole_barrier_eV": 0.93, "interface_energy_J_per_m2": 2.03, "k_mesh": [6, 6, 1], "largest_force_eV_per_angstrom": 0.165, "relaxation_settled": true, "thickest_mixed_layer_angstrom": 0.0, "contact_atoms": 10, "contact_atoms_over_3.6_angstrom_from_the_semiconductors": 6, "structure_from_the_learned_potential": {"lattice_angstrom": [[5.035, 0.0, 0.0], [0.0, 5.035, 0.0], [0.035, 1.237, 34.366]], "species": ["La", "La", "La", "La", "C", "C", "C", "C", "C", "C", "C", "C", "C", "C", "C", "C", "C", "C", "C", "C", "C", "C", "C", "C", "C", "C", "C", "C", "C", "C", "C", "C", "C", "C", "C", "C", "C", "C", "C", "C", "C", "C", "C", "C", "C", "C", "C", "C", "C", "C", "C", "C", "C", "C", "C", "C", "C", "C", "C", "C", "C", "C", "C", "C", "C", "C", "C", "C", "C", "C", "C", "C", "C", "C", "C", "C", "C", "C", "C", "C", "C", "C", "C", "C", "C", "C", "C", "C", "C", "C", "C", "C", "La", "La", "La", "La", "La", "La"], "cartesian_positions_angstrom": [[-0.018, 5.043, -13.952], [2.505, 2.52, -13.919], [2.513, 5.026, -10.971], [5.035, 2.513, -10.454], [3.337, 1.257, -8.839], [1.702, 1.256, -8.84], [1.701, 3.777, -8.839], [3.339, 3.779, -8.84], [1.362, 2.517, -8.028], [3.676, 2.519, -8.027], [3.681, 0.0, -8.021], [1.357, -0.001, -8.021], [0.002, -0.001, -7.216], [0.002, 2.518, -7.205], [2.52, 5.037, -7.02], [2.519, 2.517, -7.021], [5.036, 3.777, -6.284], [5.038, 1.258, -6.284], [2.518, 3.777, -6.175], [2.519, 1.258, -6.176], [3.79, 3.777, -5.338], [1.249, 1.258, -5.338], [3.791, 1.26, -5.338], [1.244, 3.775, -5.337], [3.79, 2.518, -4.448], [1.245, 2.515, -4.449], [3.791, 5.036, -4.448], [1.245, 5.035, -4.448], [2.518, 2.518, -3.561], [2.518, 0.0, -3.561], [0.0, 2.518, -3.561], [0.0, 0.0, -3.561], [2.518, 3.777, -2.67], [2.518, 1.259, -2.67], [0.0, 3.777, -2.67], [0.0, 1.259, -2.67], [3.777, 1.259, -1.78], [3.777, 3.777, -1.78], [1.259, 1.259, -1.78], [1.259, 3.777, -1.78], [3.777, 2.518, -0.89], [3.777, 5.036, -0.89], [1.259, 2.518, -0.89], [1.259, 5.036, -0.89], [0.0, 0.0, 0.0], [0.0, 2.518, 0.0], [2.518, 0.0, 0.0], [2.518, 2.518, 0.0], [0.0, 1.259, 0.89], [0.0, 3.777, 0.89], [2.518, 1.259, 0.89], [2.518, 3.777, 0.89], [1.259, 3.777, 1.78], [1.259, 1.259, 1.78], [3.777, 3.777, 1.78], [3.777, 1.259, 1.78], [1.259, 0.0, 2.67], [1.259, 2.518, 2.67], [3.777, 0.0, 2.67], [3.777, 2.518, 2.67], [2.518, 2.518, 3.561], [2.518, 0.0, 3.561], [5.036, 2.518, 3.561], [5.036, 0.0, 3.561], [2.517, 3.777, 4.445], [2.518, 1.258, 4.443], [-0.001, 3.777, 4.454], [-0.001, 1.259, 4.456], [3.762, 3.777, 5.338], [1.272, 3.778, 5.339], [1.274, 1.26, 5.339], [3.76, 1.26, 5.338], [3.76, 5.036, 6.225], [1.271, 5.038, 6.227], [3.761, 2.517, 6.227], [1.271, 2.519, 6.228], [5.034, 2.519, 7.067], [-0.003, 5.035, 7.065], [2.516, 5.036, 7.174], [2.516, 2.519, 7.175], [5.035, 1.26, 7.911], [-0.002, 3.777, 7.91], [2.516, 1.26, 8.096], [2.517, 3.777, 8.108], [3.871, 3.779, 8.914], [1.159, 3.779, 8.913], [1.155, 1.26, 8.917], [3.876, 1.26, 8.918], [4.215, 2.52, 9.73], [4.215, 5.035, 9.732], [0.815, 2.52, 9.729], [0.815, 5.035, 9.732], [2.516, 1.254, 11.35], [5.033, 3.772, 11.861], [0.007, 1.241, 14.823], [2.523, 3.749, 14.855], [2.535, 1.247, 17.614], [0.02, 3.763, 17.649]]}, "structure_relaxed_in_r2scan": {"lattice_angstrom": [[5.035, 0.0, 0.0], [0.0, 5.035, 0.0], [-0.004, 1.234, 34.671]], "species": ["La", "La", "La", "La", "C", "C", "C", "C", "C", "C", "C", "C", "C", "C", "C", "C", "C", "C", "C", "C", "C", "C", "C", "C", "C", "C", "C", "C", "C", "C", "C", "C", "C", "C", "C", "C", "C", "C", "C", "C", "C", "C", "C", "C", "C", "C", "C", "C", "C", "C", "C", "C", "C", "C", "C", "C", "C", "C", "C", "C", "C", "C", "C", "C", "C", "C", "C", "C", "C", "C", "C", "C", "C", "C", "C", "C", "C", "C", "C", "C", "C", "C", "C", "C", "C", "C", "C", "C", "C", "C", "C", "C", "La", "La", "La", "La", "La", "La"], "cartesian_positions_angstrom": [[0.005, 5.033, -14.068], [2.521, 2.513, -14.287], [2.521, 5.037, -10.903], [5.038, 2.52, -10.452], [3.346, 1.264, -8.857], [1.698, 1.265, -8.857], [1.698, 3.772, -8.856], [3.345, 3.773, -8.857], [1.359, 2.518, -8.025], [3.683, 2.519, -8.026], [3.693, 0.001, -8.04], [1.349, 0.001, -8.041], [0.004, 0.002, -7.225], [0.003, 2.518, -7.208], [2.521, 5.036, -7.041], [2.521, 2.519, -7.026], [5.036, 3.78, -6.292], [5.036, 1.258, -6.289], [2.52, 3.78, -6.184], [2.519, 1.257, -6.186], [3.791, 3.776, -5.344], [1.249, 1.259, -5.344], [3.789, 1.259, -5.343], [1.247, 3.777, -5.345], [3.79, 2.518, -4.452], [1.245, 2.518, -4.452], [3.791, 5.035, -4.453], [1.244, 5.035, -4.453], [2.518, 2.518, -3.561], [2.518, 0.0, -3.561], [0.0, 2.518, -3.561], [0.0, 0.0, -3.561], [2.518, 3.777, -2.67], [2.518, 1.259, -2.67], [0.0, 3.777, -2.67], [0.0, 1.259, -2.67], [3.777, 1.259, -1.78], [3.777, 3.777, -1.78], [1.259, 1.259, -1.78], [1.259, 3.777, -1.78], [3.777, 2.518, -0.89], [3.777, 5.036, -0.89], [1.259, 2.518, -0.89], [1.259, 5.036, -0.89], [0.0, 0.0, 0.0], [0.0, 2.518, 0.0], [2.518, 0.0, 0.0], [2.518, 2.518, 0.0], [0.0, 1.259, 0.89], [0.0, 3.777, 0.89], [2.518, 1.259, 0.89], [2.518, 3.777, 0.89], [1.259, 3.777, 1.78], [1.259, 1.259, 1.78], [3.777, 3.777, 1.78], [3.777, 1.259, 1.78], [1.259, 0.0, 2.67], [1.259, 2.518, 2.67], [3.777, 0.0, 2.67], [3.777, 2.518, 2.67], [2.518, 2.518, 3.561], [2.518, 0.0, 3.561], [5.036, 2.518, 3.561], [5.036, 0.0, 3.561], [2.515, 3.776, 4.445], [2.519, 1.259, 4.444], [0.002, 3.776, 4.455], [-0.001, 1.259, 4.456], [3.761, 3.777, 5.336], [1.273, 3.775, 5.344], [1.274, 1.26, 5.339], [3.76, 1.258, 5.342], [3.763, 5.032, 6.23], [1.272, 5.037, 6.229], [3.764, 2.52, 6.229], [1.272, 2.516, 6.234], [5.034, 2.52, 7.073], [-0.0, 5.032, 7.07], [2.517, 5.034, 7.176], [2.52, 2.519, 7.177], [5.036, 1.257, 7.911], [-0.0, 3.777, 7.928], [2.516, 1.258, 8.095], [2.518, 3.777, 8.11], [3.862, 3.776, 8.925], [1.174, 3.777, 8.925], [1.16, 1.259, 8.91], [3.873, 1.259, 8.908], [4.212, 2.513, 9.74], [4.212, 5.041, 9.739], [0.824, 2.513, 9.74], [0.823, 5.04, 9.74], [2.517, 1.258, 11.334], [5.035, 3.775, 11.785], [0.0, 1.24, 15.29], [2.518, 3.751, 15.077], [2.525, 1.234, 17.766], [0.007, 3.758, 17.913]]}}], "run_times": ["structure search with the learned potential PET-MAD, 4 runs (98 to 186 atoms): 611 to 1,674 s each on 16 vCPUs (AMD EPYC).", "r²SCAN relaxation in our DFT code (98 atoms): 147 s on 16 vCPUs (AMD EPYC).", "r²SCAN single point in our DFT code (98 atoms): 96 s on 16 vCPUs (AMD EPYC)."]}